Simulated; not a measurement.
{"formula": "C11H11ClN2O2S", "space_group": "P-1", "property": "spin–orbit splittings at the band edges", "method": {"name": "r²SCAN with spin–orbit coupling", "program": "dft", "known_error": "In our tests on 11 semiconductors with no atom heavier than tellurium, r²SCAN's split-off energies were typically 5% under the measured ones (in Carrier and Wei, arXiv:cond-mat/0403409), while its gaps are usually too narrow, and its spin splittings have had only one test against measurement (Sakano et al., arXiv:1205.3005)."}, "notes": ["The bands, and so the gap, were made self-consistent with spin–orbit coupling, with no atom moved.", "The crystal has an inversion, which with time reversal keeps every level twofold, so no band's spins are split.", "Coordinates of k are in the reciprocal axes of the conventional cell.", "The remaining notes are on the crystal's structure and ground state.", "In a crystal of molecules, the gap in r²SCAN+rVV10 was typically 35 to 45% narrower than by G₀W₀ in our tests."], "values": {"r²SCAN_gap_without_the_coupling_eV": 3.17, "r²SCAN_gap_with_the_coupling_eV": 3.17, "valence_top_at": "zone-boundary point k = (0, 0, 0.5)", "conduction_bottom_at": "near k = (0.35, −0.12, 0.12)", "valence_spin_splitting_meV": 0, "valence_spin_splitting_coefficient_α_eV_Å": 0, "conduction_spin_splitting_meV": 0, "conduction_spin_splitting_coefficient_α_eV_Å": 0}, "structure": {"cell": {"a": 7.053, "b": 8.519, "c": 10.881, "alpha": 105.69, "beta": 111.46, "gamma": 96.72}, "sites": [["C", "2i", 0.0244, 0.2226, 0.2431], ["C", "2i", 0.0428, 0.0715, 0.7854], ["C", "2i", 0.0617, 0.0627, 0.1969], ["C", "2i", 0.0485, 0.4944, 0.2241], ["C", "2i", 0.1068, 0.755, 0.6886], ["C", "2i", 0.1778, 0.052, 0.7168], ["C", "2i", 0.2029, 0.8907, 0.6664], ["C", "2i", 0.2561, 0.8989, 0.102], ["C", "2i", 0.2822, 0.2028, 0.7045], ["C", "2i", 0.2961, 0.2179, 0.5865], ["C", "2i", 0.4473, 0.4739, 0.7925], ["H", "2i", 0.0218, 0.1963, 0.8239], ["H", "2i", 0.1192, 0.5369, 0.8427], ["H", "2i", 0.0792, 0.5657, 0.3322], ["H", "2i", 0.1349, 0.6328, 0.6507], ["H", "2i", 0.1362, 0.5695, 0.1869], ["H", "2i", 0.1193, 0.798, 0.0255], ["H", "2i", 0.2383, 0.1239, 0.4839], ["H", "2i", 0.3307, 0.8683, 0.1972], ["H", "2i", 0.368, 0.917, 0.0569], ["H", "2i", 0.3721, 0.2889, 0.1355], ["H", "2i", 0.425, 0.3553, 0.0109], ["O", "2i", 0.1241, 0.3454, 0.2153], ["O", "2i", 0.1976, 0.0544, 0.1353], ["N", "2i", 0.3675, 0.3477, 0.8208], ["N", "2i", 0.4641, 0.3687, 0.1147], ["S", "2i", 0.4169, 0.4215, 0.6181], ["Cl", "2i", 0.3567, 0.8487, 0.5731]], "relaxed_in": "r²SCAN+rVV10", "starting_structure": "a measured one from the Crystallography Open Database"}, "ground_state": {"method": "r²SCAN+rVV10", "program": "dft", "energy_above_hull_meV_per_atom": 290, "magnetic_order": "none"}, "notes_on_the_results": {"notes": ["Without the coupling, neither edge is a threefold level that lies clear of the other bands, so no split-off energy is given.", "The remaining notes are on the crystal's structure and ground state.", "Its volume ends 7% smaller than in the measured structure from which it began. The calculation leaves out thermal and zero-point expansion."]}, "run_times": {"this_property": ["r²SCAN single point, 2 runs (56 atoms): 14 s (24 k-points) and 31 s (72 k-points) on 16 vCPUs (Intel Xeon).", "r²SCAN single point with band energies, 2 runs (56 atoms, 24 k-points): 24 s (bands at 23 k-points) and 53 s (bands at 86 k-points) on 16 vCPUs (Intel Xeon).", "r²SCAN+SOC single point with band energies (56 atoms, 24 k-points, with a search for the band edges over many further k-points): 40 s on 16 vCPUs (Intel Xeon).", "Together these used 43 vCPU-minutes."]}}